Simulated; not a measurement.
{"formula": "Mg4Pt2In3", "space_group": "C2/m", "property": "optical response and colour of a metal", "method": {"name": "r²SCAN", "program": "dft", "known_error": "In our tests on 21 metals, its reflectance near 633 nm missed the measured one by 4 percentage points in the median, but by 19 to 28 in copper, TiN and AuAl₂, and in an earlier test by 38 in VN."}, "notes": ["The spectrum is that of independent particles, without local fields or spin–orbit coupling. The free electrons' damping isn't calculated, but taken as 0.1 eV. The transitions between bands are smeared by 0.1 eV, and their lifetimes, which would smooth peaks and dips, are left out.", "A reflectance is a flat surface's at normal incidence, and the colour is that of its mirror reflection in daylight. They and ε are means over polarisations. The film is free-standing and has that mean ε, and the sunlight is AM1.5G. The sphere is far smaller than the wavelength, and a value for a range is a mean over photon energy.", "The lowest plasmon is taken as the first energy at which ε₁ rises through zero with an ε₂ under 2, or under 5 if that zero is sharp. The strongest peak of energy loss can lie far higher. Over 8 eV ε₁ often grazes zero, so the plasmon can be many eV wide, and another zero could have counted. Its energy hasn't been tested against measurement."], "values": {"unscreened_plasma_energy_of_free_electrons_eV": 5.04, "least_unscreened_plasma_energy_over_polarisations_eV": 4.13, "polarisation_of_plasmon_and_onset": "in the direction in which the crystal conducts best", "lowest_plasmon_eV": 12.71, "interband_onset_eV": null, "reflectance_percent": {"450 nm": 61, "550 nm": 64, "633 nm": 67, "650 nm": 68}, "permittivity_at_633_nm": {"ε1": -12, "ε2": 21}, "interband_ε2": {"0.5 eV": 76, "0.75 eV": 62, "1 eV": 41, "1.25 eV": 34, "1.5 eV": 30, "2 eV": 19, "3 eV": 12, "5 eV": 4.8}, "plasmonic_quality_−ε1/ε2_at_633_nm": 0.56, "colour_CIELAB": {"L*": 84, "a*": 1, "b*": 3, "C*": 3}, "sunlight_absorbed_by_an_opaque_piece_percent": 32, "daylight_through_a_10_nm_film_percent": 23, "width_of_hyperbolic_range_eV": 0.0, "absorption_of_a_small_sphere_in_water_um2_per_um3": {"400 to 700 nm": 16, "700 to 1350 nm": 3.9}, "mean_interband_ε2_from_800_to_2500_nm": 47}, "structure": {"cell": {"a": 14.142, "b": 4.527, "c": 5.716, "beta": 99.57}, "sites": [["Mg", "4i", 0.2119, 0, 0.1645], ["Mg", "4i", 0.4182, 0, 0.6458], ["Pt", "4i", 0.396, 0, 0.1099], ["In", "2a", 0, 0, 0], ["In", "4i", 0.1505, 0, 0.6473]], "relaxed_in": "r²SCAN", "starting_structure": "a calculated one from the Alexandria database"}, "ground_state": {"method": "r²SCAN", "program": "dft", "energy_above_hull_meV_per_atom": 58, "magnetic_order": "none"}, "notes_on_the_results": {"notes": ["The free electrons' plasma energy is 5.04 eV (5.7 along b, 5.2 at 43° from a and 4.1 at 33° from c). The plasmon is given for light polarised in the direction in which the crystal conducts best. With the transitions between bands, the lowest plasmon lies at 12.71 eV, where that polarisation's ε₁ rises through zero and ε₂, with the free electrons' part, is 0.67.", "Up to 8 eV, the mean ε₂ of the transitions between bands has a local peak of 76 at 0.5 eV. For light polarised in the direction in which the crystal conducts best, the ε₂ of the transitions between bands is already over 1 at 0.3 eV, the lowest energy that is looked at, so no onset is given. A clear window, in which it stays under 1 just above the plasmon, is looked for only where the plasmon lies under 5 eV.", "At 633 nm, depending on the polarisation, the reflectance runs from 65 to 69%, a contrast of 4 points.", "The absorption of a small sphere of it in water has no strong, clear peak between 0.5 and 5 eV, but rises to 110 μm² per μm³ by 5 eV. The sphere's plasmon needs ε₁ near −3.5 and a small ε₂."]}, "run_times": {"this_property": ["r²SCAN single point with independent-particle optics (9 atoms, 360 k-points, 180-point k-mesh for the optics, 122 bands, k·p interpolation between the k-points): 2.2 min on 4 vCPUs (AMD EPYC)."]}}